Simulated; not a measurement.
{"formula": "BaSrNi", "space_group": "P2_1/m", "property": "orbital make-up of the electronic states", "method": {"name": "r²SCAN+rVV10, with Löwdin's projections of the states", "program": "our DFT code", "known_error": "In our tests on 61 crystals, our DFT code and VASP agreed within 0.05 eV on a centre and 1 point on a share nine times in ten, but another choice of orbitals often changes a share by 10 to 60% of itself, and typically moves a centre by 0.1 eV, or by 0.3 for an early metal's d and 0.7 for a metal's p."}, "notes": ["Our DFT code projects the states on free atoms' orbitals, made orthogonal by Löwdin's method, and our own script averages over energy, so counts and shares are approximate.", "A shell's centre is the mean energy of the middle 80% of its filled states, over all its element's atoms, and its marks are the means around their 10% and 90% points. Its count includes its share of the bonds, so a formally empty shell has one too.", "Energies are from the Fermi level, and states are counted down to −12 eV, or −17 for Ba 5p. A shell may have gaps between its marks, so its centre is a mean and needn't be a level. Weight in a distant band can pull a mark far out, and the centre too.", "Densities of states are of both spins, and are converged to about 5%, except beside narrow peaks and in dips. Those at the Fermi level are averaged over about 0.1 eV, so beside a steep edge they take in its tail.", "The rest of the states lies in shells that aren't named, such as most elements' outer s, or in no orbital, as between the atoms. Most metals' empty p shells aren't projected on, so their neighbours' counts and shares take in part of that weight.", "The empty d shells of Ba and Sr are projected on for the shares, and not for the counts.", "The d shells of Ba and Sr are wide enough to take in part of the neighbours' states, so their weight at the Fermi level can be too high.", "These states are calculated without spin–orbit coupling, which would split Ba 5p."], "caution": "The crystal's structure or ground state is in some doubt; see the notes after the results.", "structure": {"cell": {"a": 7.562, "b": 4.212, "c": 7.925, "beta": 99.12}, "sites": [["Ba", "2e", 0.1749, 0.25, 0.2856], ["Sr", "2e", 0.3548, 0.25, 0.7826], ["Ni", "2e", 0.5474, 0.25, 0.483]], "relaxed_in": "r²SCAN+rVV10", "starting_structure": "a calculated one from the Alexandria database"}, "values": {"filled_shells": {"Ba 5p": {"electrons_per_atom": 6.0, "centre_eV": -14.33, "lower_mark_eV": -14.5, "upper_mark_eV": -14.2}, "Ni 3d": {"electrons_per_atom": 9.1, "centre_eV": -1.74, "lower_mark_eV": -2.7, "upper_mark_eV": -0.7}}, "states_at_the_fermi_level_per_eV_per_atom": 0.67, "mean_states_per_eV_per_atom_in_ranges_from_the_fermi_level": {"−1.5 to 0 eV": 1.3, "−0.3 to 0 eV": 0.76, "0 to 0.3 eV": 0.81, "0 to 1.5 eV": 1.18}, "shares_at_the_fermi_level_percent": {"Ba 5d": 28, "Ni 3d": 26, "Sr 4d": 22, "the rest": 24}, "states_at_the_fermi_level_per_eV_per_atom_of_its_element": {"Ba 5d": 0.57, "Sr 4d": 0.44, "Ni 3d": 0.52}}, "ground_state": {"method": "r²SCAN+rVV10", "program": "our DFT code", "energy_above_hull_meV_per_atom": 73, "magnetic_order": "antiferromagnetic"}, "notes_on_the_results": {"notes": ["Within 1.5 eV of the Fermi level the density of states, per eV and atom and averaged over about 0.1 eV, is highest (2.21) at −1.40 eV. It stays above half of that from −2.58 to −0.88 eV, which reaches beyond those 1.5 eV. Within 1.5 eV of the Fermi level it is lowest (0.67) at the Fermi level.", "The remaining notes are on the crystal's structure and ground state.", "Another structure of this formula, one from Alexandria in space group C2/m, lies 28 meV per atom below the crystal.", "DFT often gives a metal weak moments that the real one lacks, so this one's may not be real."]}, "run_times": {"this_property": ["Our DFT code, r²SCAN+rVV10 single point with density of states, 2 runs (12 atoms, 135 k-points, 720-point k-mesh for the density of states, spin-polarised): 18 to 28 min each on 16 vCPUs (Intel Xeon).", "Of these, the runs added for the analysis of the shells (methods run: r²SCAN+rVV10) used 4.8 vCPU-hours.", "Of these, the runs added for the analysis of the Fermi level (methods run: r²SCAN+rVV10) used 7.5 vCPU-hours.", "A calculation may also rest on runs that weren't added for it."]}}